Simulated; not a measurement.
{"formula": "Rb2LiYbF6", "space_group": "Fm-3m", "property": "band gap", "method": {"name": "HSE06, without phonons or spin–orbit coupling", "program": "dft", "known_error": "We have no test on such magnets, and in our tests on 44 magnetic insulators of 3d metals HSE06 missed the measured gap by 0.7 eV on average."}, "notes": ["The least direct gap is taken within one spin.", "Spin–orbit coupling, which is left out, splits a partly filled f shell, and may change this gap markedly.", "The remaining notes are on the crystal's structure and ground state.", "r²SCAN binds trivalent Yb too weakly, by about 0.6 eV for each Yb atom beyond its usual error, and divalent YbCl₂ by 0.4, in our tests against measurement. It also puts Yb's filled 4f levels too high, which narrows the gap of a compound of divalent Yb or closes it.", "r²SCAN can choose the wrong magnetic order, or give one to a crystal that really has none."], "caution": "The crystal's structure or ground state is in some doubt; see the notes after the results.", "values": {"band_gap_eV": 6.65, "gap_type": "indirect, but nearly direct", "valence_top_at": "Γ", "conduction_bottom_at": "L", "least_direct_gap_eV": 6.68, "least_direct_gap_at": "Γ", "band_gap_with_spin_orbit_eV": null}, "structure": {"cell": {"a": 8.477}, "sites": [["Rb", "8c", 0.25, 0.25, 0.25], ["Li", "4a", 0, 0, 0], ["Yb", "4b", 0.5, 0.5, 0.5], ["F", "24e", 0.2479, 0, 0]], "relaxed_in": "r²SCAN", "starting_structure": "a guess, made by putting other elements into another crystal's structure, and relaxing or resizing it with learned potentials"}, "ground_state": {"method": "r²SCAN", "program": "dft", "energy_above_hull_meV_per_atom": 2, "band_gap_eV": 1.18, "band_gap_with_spin_orbit_eV": 0.88, "magnetic_order": "ferromagnetic", "kind_of_order_is_decided_in_this_method": false}, "notes_on_the_results": {"notes": ["Both edges belong to the minority spin.", "HSE06 with spin–orbit coupling isn't set up here for magnets. The change that the coupling makes in r²SCAN would leave a gap of 6.35 eV, but what it does to this partly filled shell there needn't hold in HSE06.", "The remaining notes are on the crystal's structure and ground state.", "The magnetic order is undecided, since the lowest states are too close to rank with confidence.", "A distortion to a lower symmetry strains the crystal by up to 0.4%, which is averaged out in the structure that is given."]}, "run_times": {"this_property": ["HSE06 single point (10 atoms, 4×4×4 k-mesh, spin-polarised): 59 s on 16 vCPUs (Intel Xeon)."]}}